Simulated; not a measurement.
{"formula": "Sr11In3Al4", "space_group": "Fm-3m", "property": "magnetic ground state among collinear orders", "method": {"name": "r²SCAN", "program": "dft", "known_error": "On metals with no moment on V to Ni or in an f shell in our tests, it told rightly whether a magnet has a net moment or is an antiferromagnet in 4 of 7, gave moments to 7 of 18 that have no magnetic order, and made weak magnets' moments several times too large. Its competing phases and elements may have used one too. Put on one zero, their energies agreed within 0.13 meV per atom in nine of ten, but about one magnetic run in fifty ended in another state."}, "notes": ["The moments are spins alone, and a site's is that within a sphere whose radius is about 0.4 of its atom's shortest bond.", "A label such as Sr1 counts that element's sites, in the structure's order."], "caution": "Some of these results are doubtful; see the notes after them.", "values": {"magnetic_order": "antiferromagnetic", "kind_of_order_is_decided_in_this_method": true, "net_moment_μB_per_formula_unit": 0.0, "site_moments_μB": {"Sr1": [0.04, -0.04], "Sr2": [0.05, -0.05], "In": [0.26, -0.26, 0.23, -0.23]}, "list_of_orders": [{"order": "the ground state's order (spins opposed in 2/3 of the In–In pairs at 6.96 Å)", "energy_meV_per_magnetic_atom": -7.6}, {"order": "spins opposed in half of the In–In pairs at 6.96 Å", "energy_meV_per_magnetic_atom": -3.9}, {"order": "parallel spins", "energy_meV_per_magnetic_atom": 0}, {"order": "no moments", "energy_meV_per_magnetic_atom": 14.6}]}, "structure": {"cell": {"a": 17.556}, "sites": [["Sr", "4a", 0, 0, 0], ["Sr", "4b", 0.5, 0.5, 0.5], ["Sr", "32f", 0.3689, 0.3689, 0.3689], ["Sr", "48h", 0, 0.1687, 0.1687], ["In", "24e", 0.2808, 0, 0], ["Al", "32f", 0.1952, 0.1952, 0.1952]], "relaxed_in": "r²SCAN", "starting_structure": "a calculated one from the Materials Project"}, "ground_state": {"method": "r²SCAN", "program": "dft", "energy_above_hull_meV_per_atom": 4}, "notes_on_the_results": {"notes": ["By their coarse meshes of k-points, the list's energies can be several meV off.", "Spins are parallel out to 5.44 Å, and opposed in 2/3 of the In–In pairs at 6.97 Å and in none at 7.69 Å. The spins form (100) layers 1.1 to 3.8 Å apart, three up and three down. DFT often gives a metal weak moments that the real one lacks, so this one's may not be real.", "This is the lowest state found from ten collinear starts. The list's distances and energies, per In, are from rougher runs with fewer k-points, on the structure relaxed from parallel spins. With the two compared states relaxed and with the full k-points, this state lies 7.4 meV per In below parallel spins."]}}